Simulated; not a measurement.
{"formula": "HfO2", "crystal": "monoclinic HfO2", "space_group": "P2_1/c", "property": "how much a point defect lowers the lattice thermal conductivity", "of": {"defect": "F between the atoms", "charge": -1, "unpaired_electrons": 0, "masses_amu": {"F": 19.0}, "1e20_per_cm3_as_percent_of_the_atoms": 0.11}, "series": ["Defects between the atoms in monoclinic HfO2, at a charge of −1, as scatterers of heat", "F between the atoms in monoclinic HfO2, at each charge, as a scatterer of heat", "F between the atoms in different crystals, at a charge of −1, as a scatterer of heat"], "method": {"programs": "VASP 6.6.1 for the forces, phono3py 4.13 for three-phonon scattering and the Boltzmann equation, FourPhonon 1.3 for four-phonon scattering, and our own scripts for the sum over the three lowest branches, isotope scattering (by Tamura's formula), relaxations, force constants and T-matrix", "steps": ["The defect's spin and starting structure were taken from a separate search of ours in VASP, among several structures. By that search's energies in r²SCAN, set against HSE06's band edges, this is its stable charge for Fermi levels from 1.66 to 5.68 eV above the valence-band top, in a gap of 5.68 eV.", "It was relaxed in r²SCAN in supercells of 72 and 144 sites, and from r²SCAN's structure in HSE06 and in PBEsol in 72, each at that method's own lattice constants, in a uniform background charge. Its distances and stretching constants are given for the large supercell in r²SCAN, and for the small one in the other two.", "In each of those, force constants were calculated for the guest and its first neighbours, and for any far-moved or spin-bearing atoms and their neighbours, by moves of ±0.02 Å, with symmetry used for equivalent atoms. In r²SCAN's small supercell that was done for the nearest 17 atoms, out to about the second neighbours, and every method takes the outer ones' part from there. HSE06 and PBEsol take the change from the small supercell to the large one from r²SCAN. Further out, to about 9 Å, the change in the force constants comes from the defect's strain and the pure crystal's third-order constants.", "Each phonon's rate of scattering is the T-matrix's, which holds to all orders for one defect in an endless crystal (after Mingo and others, 2010). It's averaged over the defect's orientations, multiplied by the concentration, and added to the phonon's other rates. A rate that is given for a frequency is a weighted mean over the phonons within about 12% of it, each scaled to it as the fourth power (or within about 20% and as the square, for the pure crystal's). So near a sharp resonance it can be far from the rate at that very frequency. Mass and bonds interfere, so their separate parts don't add up to the whole. A resonance here is a frequency at which one scattering channel's phase shift rises through an odd multiple of π/2, where that channel scatters as strongly as it can. It may be sharp or very broad, and is counted only if the shift goes on by at least 0.1π before it falls back. The shifts are found with the crystal's spectrum smoothed over about 0.2% of its highest frequency, so a resonance that needs a sharper feature of that spectrum, such as a flat band's edge, isn't counted. In 200 tests on coarser grids of frequencies and wavevectors, 96% gave the same result within 3%. In the others the lowest resonance moved by up to 60%, or was found on only one grid.", "The pure crystal was relaxed in each method, at 0 K and with no thermal expansion. HSE06's was relaxed in r²SCAN with the hybrid's change in the forces and stress added, as found in a supercell of 72 atoms.", "Its harmonic force constants come from moving each atom by ±0.02 Å, in r²SCAN in a supercell of 144 atoms. HSE06's and PBEsol's are those, plus the method's own difference from r²SCAN in 72 atoms. Each supercell has one k-point, away from Γ, and a cutoff of 420 eV. The dipoles' long-range part has VASP's Born charges in PBEsol, and the electronic permittivity in r²SCAN from our DFT code. It's multiplied by 1.03 in HSE06 and 0.92 in PBEsol, as fitted to their distant force constants.", "Its third- and fourth-order constants were fitted to the forces in small, randomly shaken supercells, in r²SCAN and in PBEsol. HSE06 has no fit of its own. It takes r²SCAN's, with the third order multiplied by 1.02, the ratio of the two methods' cubic forces in one shaken supercell.", "The conductivity is the lattice's alone, with three-phonon, four-phonon and natural isotope scattering, and is a mean over directions unless one is named. Relaxation times were summed over a mesh of 2,197 wavevectors, except in the three lowest branches, which our own script summed over 6,000 distinct ones that crowd towards Γ. There the three- and four-phonon rates are interpolated, with the three-phonon ones near Γ calculated on meshes two and four times as fine. For longer waves than were calculated, both are taken to fall as the square of the frequency. What the full solution of the Boltzmann equation adds to the relaxation times' result was taken from a mesh of 125 wavevectors, and the tunnelling between branches was added."], "known_error": "This method missed our pass mark against measurements at 300 K. For 11 impurities that give few free carriers, r²SCAN's added thermal resistivity is typically off by a factor of 1.6, either way, where the mark was 1.5. The worst three are off by 2.5 to 3, and the conductivity itself typically by 22%. Of 21 pairs of their samples that differ clearly, 15 are in the right order. A twelfth impurity gave no result. No oxide or interstitial is in that check. It's much worse for dopants that give free carriers. For five in Si, 3C-SiC and GaN, the measured added resistivity is typically four times r²SCAN's, and can be far more, probably because the carriers' own scattering is left out. So these values aren't those of a crystal with that many free carriers. The change in the force constants is cut off beyond the nearest atoms, in every method alike. Against r²SCAN's own forces for a frozen sound wave, on ten dopants, that put the bonds' part of the scattering off by about 10% in the middle of the acoustic band, and by a typical factor of 1.5 (2.7 at worst) at the lowest frequencies tested, either way. Against published calculations of 12 defects, r²SCAN's added resistivity is within 40% for nine. For three shallow dopants it's about two to four times smaller than theirs, which we haven't explained."}, "results": {"r²SCAN": {"mean_conductivity_at_300_K_without_free_carriers_W_per_m_K": {"pure": 13.1, "1e17 per cm³": 13.1, "1e18 per cm³": 13.0, "1e19 per cm³": 12.7, "1e20 per cm³": 10.5, "1e21 per cm³": 5.59}, "defects_per_cm3_that_lower_it_by": {"a tenth": 3.9e+19, "half": 6.4e+20}, "with_1e20_defects_per_cm3": {"fall_at_300_K_percent": 20, "added_thermal_resistivity_at_300_K_m_K_per_kW": 19, "conductivity_at_300_K_with_part_of_the_scattering_W_per_m_K": {"the change of the bonds alone, as if the guest had no mass": 10.7}, "other_conductivities_W_per_m_K": {"along a, at 300 K": {"pure": 13.1, "with_defects": 10.4}, "along b, at 300 K": {"pure": 14.9, "with_defects": 12.0}, "across a and b, at 300 K": {"pure": 11.2, "with_defects": 9.02}, "at 200 K": {"pure": 21.7, "with_defects": 15.2}, "at 400 K": {"pure": 9.51, "with_defects": 8.11}, "at 600 K": {"pure": 6.32, "with_defects": 5.72}, "with boundaries that limit free paths to 20 nm, at 300 K": {"pure": 5.41, "with_defects": 4.66}, "with boundaries that limit free paths to 100 nm, at 300 K": {"pure": 8.42, "with_defects": 6.77}, "with boundaries that limit free paths to 1000 nm, at 300 K": {"pure": 11.4, "with_defects": 8.93}}, "below_which_half_of_the_heat_is_carried_by_relaxation_times_at_300_K": {"frequency_THz": {"pure": 2.3}, "free_path_nm": {"pure": 41}}, "mean_scattering_rates_of_phonons_at_300_K_per_ns": {"1.5 THz": {"by_the_defects": 16, "by_their_bonds_alone": 12, "in_the_pure_crystal": 40}, "2 THz": {"by_the_defects": 74, "by_their_bonds_alone": 58, "in_the_pure_crystal": 61}, "3 THz": {"by_the_defects": 56, "by_their_bonds_alone": 47, "in_the_pure_crystal": 120}, "4 THz": {"by_the_defects": 56, "by_their_bonds_alone": 48, "in_the_pure_crystal": 180}, "6 THz": {"by_the_defects": 90, "by_their_bonds_alone": 87, "in_the_pure_crystal": 330}, "8 THz": {"by_the_defects": 96, "by_their_bonds_alone": 120, "in_the_pure_crystal": 670}}}, "lowest_resonance": {"frequency_THz": 4.8}, "the_guest's_neighbours": [{"to": "1 Hf", "distance_Å": 2.13, "stretching_constant_eV_per_Å2": 4.8}, {"to": "1 O", "distance_Å": 2.24, "stretching_constant_eV_per_Å2": 7.9}, {"to": "1 Hf", "distance_Å": 2.27, "stretching_constant_eV_per_Å2": 0.8}, {"to": "1 O", "distance_Å": 2.32, "stretching_constant_eV_per_Å2": 5.8}, {"to": "1 O", "distance_Å": 2.39, "stretching_constant_eV_per_Å2": 4.6}, {"to": "1 O", "distance_Å": 2.43, "stretching_constant_eV_per_Å2": 4.1}, {"to": "1 Hf", "distance_Å": 2.45, "stretching_constant_eV_per_Å2": -2.4}, {"to": "1 O", "distance_Å": 2.5, "stretching_constant_eV_per_Å2": 3.6}, {"to": "1 O", "distance_Å": 2.56, "stretching_constant_eV_per_Å2": 2.7}], "principal_stiffnesses_against_moving_that_atom_alone_eV_per_Å2": {"F": [4.3, 11.4, 16.0]}}, "HSE06": {"mean_conductivity_at_300_K_without_free_carriers_W_per_m_K": {"pure": 13.0, "1e17 per cm³": 13.0, "1e18 per cm³": 13.0, "1e19 per cm³": 12.7, "1e20 per cm³": 10.6, "1e21 per cm³": 5.86}, "defects_per_cm3_that_lower_it_by": {"a tenth": 4.4e+19, "half": 7.3e+20}, "with_1e20_defects_per_cm3": {"fall_at_300_K_percent": 18, "added_thermal_resistivity_at_300_K_m_K_per_kW": 17, "conductivity_at_300_K_with_part_of_the_scattering_W_per_m_K": {"the change of the bonds alone, as if the guest had no mass": 10.9}, "other_conductivities_W_per_m_K": {"along a, at 300 K": {"pure": 13.2, "with_defects": 10.7}, "along b, at 300 K": {"pure": 14.6, "with_defects": 11.9}, "across a and b, at 300 K": {"pure": 11.4, "with_defects": 9.32}, "at 200 K": {"pure": 21.7, "with_defects": 15.6}, "at 400 K": {"pure": 9.49, "with_defects": 8.21}, "at 600 K": {"pure": 6.31, "with_defects": 5.77}, "with boundaries that limit free paths to 20 nm, at 300 K": {"pure": 5.4, "with_defects": 4.68}, "with boundaries that limit free paths to 100 nm, at 300 K": {"pure": 8.4, "with_defects": 6.85}, "with boundaries that limit free paths to 1000 nm, at 300 K": {"pure": 11.3, "with_defects": 9.09}}, "below_which_half_of_the_heat_is_carried_by_relaxation_times_at_300_K": {"frequency_THz": {"pure": 2.3}, "free_path_nm": {"pure": 41}}, "mean_scattering_rates_of_phonons_at_300_K_per_ns": {"1.5 THz": {"by_the_defects": 9.6, "by_their_bonds_alone": 7.8, "in_the_pure_crystal": 40}, "2 THz": {"by_the_defects": 53, "by_their_bonds_alone": 38, "in_the_pure_crystal": 61}, "3 THz": {"by_the_defects": 55, "by_their_bonds_alone": 45, "in_the_pure_crystal": 120}, "4 THz": {"by_the_defects": 56, "by_their_bonds_alone": 49, "in_the_pure_crystal": 190}, "6 THz": {"by_the_defects": 90, "by_their_bonds_alone": 88, "in_the_pure_crystal": 330}, "8 THz": {"by_the_defects": 98, "by_their_bonds_alone": 120, "in_the_pure_crystal": 670}}}, "lowest_resonance": {"frequency_THz": 4.8}, "the_guest's_neighbours": [{"to": "1 Hf", "distance_Å": 2.12, "stretching_constant_eV_per_Å2": 5.4}, {"to": "1 Hf", "distance_Å": 2.21, "stretching_constant_eV_per_Å2": 2.2}, {"to": "1 O", "distance_Å": 2.24, "stretching_constant_eV_per_Å2": 7.7}, {"to": "1 O", "distance_Å": 2.31, "stretching_constant_eV_per_Å2": 5.9}, {"to": "1 O", "distance_Å": 2.33, "stretching_constant_eV_per_Å2": 5.5}, {"to": "1 O", "distance_Å": 2.42, "stretching_constant_eV_per_Å2": 4.5}, {"to": "1 O", "distance_Å": 2.45, "stretching_constant_eV_per_Å2": 3.9}], "principal_stiffnesses_against_moving_that_atom_alone_eV_per_Å2": {"F": [4.4, 11.8, 16.4]}}, "PBEsol": {"mean_conductivity_at_300_K_without_free_carriers_W_per_m_K": {"pure": 13.2, "1e17 per cm³": 13.2, "1e18 per cm³": 13.2, "1e19 per cm³": 12.8, "1e20 per cm³": 10.7, "1e21 per cm³": 5.83}, "defects_per_cm3_that_lower_it_by": {"a tenth": 4.3e+19, "half": 7e+20}, "with_1e20_defects_per_cm3": {"fall_at_300_K_percent": 19, "added_thermal_resistivity_at_300_K_m_K_per_kW": 17, "conductivity_at_300_K_with_part_of_the_scattering_W_per_m_K": {"the change of the bonds alone, as if the guest had no mass": 11.0}, "other_conductivities_W_per_m_K": {"along a, at 300 K": {"pure": 13.0, "with_defects": 10.5}, "along b, at 300 K": {"pure": 15.4, "with_defects": 12.5}, "across a and b, at 300 K": {"pure": 11.3, "with_defects": 9.16}, "at 200 K": {"pure": 22.2, "with_defects": 15.9}, "at 400 K": {"pure": 9.56, "with_defects": 8.24}, "at 600 K": {"pure": 6.33, "with_defects": 5.77}, "with boundaries that limit free paths to 20 nm, at 300 K": {"pure": 5.37, "with_defects": 4.64}, "with boundaries that limit free paths to 100 nm, at 300 K": {"pure": 8.44, "with_defects": 6.84}, "with boundaries that limit free paths to 1000 nm, at 300 K": {"pure": 11.4, "with_defects": 9.11}}, "below_which_half_of_the_heat_is_carried_by_relaxation_times_at_300_K": {"frequency_THz": {"pure": 2.3}, "free_path_nm": {"pure": 42}}, "mean_scattering_rates_of_phonons_at_300_K_per_ns": {"1.5 THz": {"by_the_defects": 11, "by_their_bonds_alone": 9.3, "in_the_pure_crystal": 40}, "2 THz": {"by_the_defects": 57, "by_their_bonds_alone": 43, "in_the_pure_crystal": 60}, "3 THz": {"by_the_defects": 54, "by_their_bonds_alone": 44, "in_the_pure_crystal": 120}, "4 THz": {"by_the_defects": 55, "by_their_bonds_alone": 48, "in_the_pure_crystal": 180}, "6 THz": {"by_the_defects": 88, "by_their_bonds_alone": 86, "in_the_pure_crystal": 320}, "8 THz": {"by_the_defects": 91, "by_their_bonds_alone": 120, "in_the_pure_crystal": 670}}}, "lowest_resonance": {"frequency_THz": 4.7}, "the_guest's_neighbours": [{"to": "1 Hf", "distance_Å": 2.12, "stretching_constant_eV_per_Å2": 5.5}, {"to": "1 Hf", "distance_Å": 2.21, "stretching_constant_eV_per_Å2": 2.4}, {"to": "1 O", "distance_Å": 2.24, "stretching_constant_eV_per_Å2": 7.4}, {"to": "2 O", "distance_Å": 2.33, "stretching_constant_eV_per_Å2": 5.2}, {"to": "1 O", "distance_Å": 2.43, "stretching_constant_eV_per_Å2": 4.1}, {"to": "1 O", "distance_Å": 2.45, "stretching_constant_eV_per_Å2": 3.5}], "principal_stiffnesses_against_moving_that_atom_alone_eV_per_Å2": {"F": [4.1, 11.0, 16.0]}}}, "agreement": "At 300 K, 1e20 of these defects per cm³ lower the mean conductivity by 20% in r²SCAN, 18% in HSE06 and 19% in PBEsol. So the methods agree closely on the added resistivity, whose largest value is 1.10 times the smallest. The lowest resonance is at 4.8 THz in r²SCAN, 4.8 THz in HSE06 and 4.7 THz in PBEsol.", "structure": {"host": {"cell_in_Å": {"r²SCAN": {"a": 5.09, "b": 5.158, "c": 5.266, "β": 99.473}, "HSE06": {"a": 5.091, "b": 5.147, "c": 5.263, "β": 99.523}, "PBEsol": {"a": 5.075, "b": 5.156, "c": 5.243, "β": 99.625}}, "sites_in_r²SCAN": [["Hf", "4e", 0.2237, 0.0417, 0.2922], ["O", "4e", 0.0523, 0.7422, 0.5209], ["O", "4e", 0.4295, 0.1655, 0.6568]], "starting_structure": "a measured one from the Crystallography Open Database"}, "the_guest's_place_in_r²SCAN_as_fractions_of_the_cell": [0.634, 0.964, 0.08], "nearby_atoms_in_r²SCAN_in_Å_from_the_guest_with_x_along_a_and_y_in_the_plane_of_a_and_b": [["F", 0.0, 0.0, 0.0], ["Hf", 0.99, -0.03, -1.89], ["O", -0.82, -1.1, 1.77], ["Hf", 0.54, -2.11, 0.62], ["O", 0.0, -1.8, -1.46], ["O", 1.77, 1.5, -0.55], ["O", -1.21, 2.06, 0.47], ["Hf", -2.16, 0.35, 1.11], ["O", 2.23, -1.09, -0.31], ["O", -0.7, 1.07, -2.22], ["O", 1.23, 1.5, 2.06], ["Hf", 2.81, 0.41, 1.07], ["O", 1.72, -1.11, 2.27], ["O", -2.86, -1.09, -0.31], ["Hf", 0.6, 2.97, 0.66], ["Hf", 0.18, -0.09, 3.31], ["O", -1.48, 1.06, 2.97]]}, "notes": {"on all the methods": ["These values are for this defect alone, spread at random, with no clusters or precipitates. The higher concentrations may be far more than the crystal can dissolve.", "A charged defect comes with free carriers or with other defects that balance its charge, and their own scattering is left out, as is any heat that carriers conduct. For a shallow dopant, the free carriers can scatter more than the dopant does.", "The charge's pull on the ions is included only within the supercell. In 16 tests in r²SCAN, carrying it on to 11 Å by Coulomb's law typically raised the added resistivity by about 10% (from −4 to +21%), so it's probably a little low here, unless other charges screen that pull. The rates at the lowest frequencies typically rose by half, and at most nearly threefold, while some others fell. In 56 more tests it moved the lowest resonance by over 10% in about a tenth, and at most by a factor of two.", "Spin–orbit coupling is left out.", "In r²SCAN, the added resistivity at 1e20 per cm³ changes by 0.8% without the finest mesh of wavevectors, by relaxation times, and by 0.2% if the second neighbours' own force constants come from the strain alone.", "One of the pure crystal's shear moduli can be found from its long waves in two ways, which elasticity requires to agree. As speeds of sound, they differ by 9% in r²SCAN, probably from errors in the supercell's most distant force constants. ", "The fit of r²SCAN's third-order constants leaves 9.4% of the cubic forces unexplained, against 3 to 6% in most of our crystals, so the pure crystal's scattering is less sure.", "The pure crystal's own force constants and scattering rates were calculated once beforehand, in 731 core-hours, which the runs below leave out.", "VASP prints its BRMIX warning once in a charged cell's first, rough run, since that starts from neutral atoms' density. That one is harmless."]}, "run_times": ["r²SCAN relaxation in VASP (73 atoms): 1,181 s on 16 vCPUs (AMD EPYC).", "r²SCAN force constants in VASP, 4 runs (73 atoms): 890 to 2,673 s each on 16 vCPUs (AMD EPYC).", "the change in the force constants, and the supercell's stability, 4 runs: 1 to 2 s each on 4 vCPUs (AMD EPYC, Intel Xeon).", "r²SCAN relaxation in VASP (145 atoms): 1,272 s on 32 vCPUs (Intel Xeon).", "r²SCAN force constants in VASP, 7 runs (145 atoms): 1,782 to 3,475 s each on 32 vCPUs (AMD EPYC, Intel Xeon).", "the T-matrix, and the Boltzmann equation in phono3py, 3 runs: 169 to 250 s each on 16 vCPUs (AMD EPYC, Intel Xeon).", "the scattering's phase shifts, for any resonances, 3 runs: 59 to 66 s each on 16 vCPUs (AMD EPYC, Intel Xeon).", "HSE06 relaxation in VASP (73 atoms): 1,317 s on 16 vCPUs (AMD EPYC).", "HSE06 force constants in VASP, 14 runs (73 atoms): 1,926 to 3,492 s each on 16 vCPUs (AMD EPYC, Intel Xeon).", "PBEsol relaxation in VASP (73 atoms): 147 s on 16 vCPUs (Intel Xeon).", "PBEsol force constants in VASP (73 atoms): 3,831 s on 16 vCPUs (AMD EPYC)."]}